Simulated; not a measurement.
{"formula": "LaEuH5", "space_group": "I4_1md", "property": "relaxed structure and formation energy", "method": {"name": "r²SCAN", "program": "dft", "known_error": "On compounds other than oxides and halides in our tests, it missed measured formation enthalpies by 0.06 eV per atom and volumes by 1.6% on average. Its competing phases and elements may have used any of our builds. Put on one zero, their energies agreed within 0.13 meV per atom in nine of ten, but about one magnetic run in fifty ended in another state."}, "notes": ["A learned potential took the relaxation's first steps, and DFT finished it. No distortion of lower symmetry was looked for, except any that an order of spins or orbitals brings, so the crystal may be unstable against one.", "The hull is built from a list of measured and predicted phases of these elements, in the same method. Most of those were relaxed by a learned potential and then loosely by DFT, which in a few left the potential's cell as it was.", "The states at the Fermi level are averaged over about 0.1 eV.", "The formation energy leaves out zero-point energy, which matters with so much hydrogen.", "A label such as H1 counts that element's sites, in the structure's order.", "Our list of phases has no other structure of this formula, so none was compared.", "r²SCAN can make the volume of a compound of divalent Eu 5% too small.", "r²SCAN can choose the wrong magnetic order in a metal."], "caution": "Some of these results are doubtful; see the notes after them.", "structure": {"cell": {"a": 5.611, "c": 11.052}, "sites": [["La", "4a", 0, 0, 0], ["Eu", "4a", 0, 0, 0.4732], ["H", "4a", 0, 0, 0.2314], ["H", "16c", 0.2197, 0.2479, 0.8612]], "relaxed_in": "r²SCAN", "before_relaxation": {"source": "a calculated one, made by putting other elements into a structure from the Materials Project or the Crystallography Open Database and relaxing it with the learned potential PET-OMat", "space_group": "I4_1md", "cell": {"a": 5.583, "c": 11.121}, "sites": [["La", "4a", 0, 0, 0], ["Eu", "4a", 0, 0, 0.4759], ["H", "4a", 0, 0, 0.2309], ["H", "16c", 0.221, 0.2488, 0.8618]]}}, "values": {"formation_energy_eV_per_atom": -0.689, "energy_above_hull_meV_per_atom": 0, "cohesive_energy_eV_per_atom": 3.23, "band_gap_eV": 0.0, "states_at_fermi_level_per_eV_per_atom": 0.38, "unenhanced_sommerfeld_coefficient_mJ_per_K2_per_mol_of_atoms": 0.9, "density_g_per_cm3": 5.65, "volume_Å3_per_atom": 12.43, "magnetic_order": "ferromagnetic", "kind_of_order_is_decided_in_this_method": true, "net_moment_μB_per_formula_unit": 6.91, "dimensions_of_bonding": 3, "is_polar": true, "nearest_neighbours_Å": {"La–H": 2.41, "Eu–H": 2.42, "H–H": 2.48}, "neighbours": {"La": "11 H at 2.41 to 2.81 Å, 2 Eu at 3.74 Å and 4 La at 3.94 Å", "Eu": "11 H at 2.42 to 2.81 Å and 2 La at 3.74 Å (La–Eu–La 97°)", "H1": "8 H (4 at 2.48 and 4 at 2.56 Å), 3 La (1 at 2.56 and 2 at 2.81 Å) and 3 Eu (1 at 2.67 and 2 at 2.81 Å)", "H2": "2 La at 2.41 and 2.43 Å and 2 Eu at 2.42 and 2.45 Å"}, "shortest_distances_of_other_pairs_Å": {"Eu–Eu": 3.94}, "lowest_mixture_of_other_formulas": [{"formula": "La2EuH8", "space_group": "Immm", "share_of_atoms": 0.786, "formation_energy_eV_per_atom": -0.69, "structure_is_by_analogy": true}, {"formula": "EuH2", "space_group": "Pnma", "share_of_atoms": 0.214, "formation_energy_eV_per_atom": -0.683, "structure_is_from": "the Materials Project"}], "energy_above_that_mixture_meV_per_atom": 0}, "notes_on_the_results": {"notes": ["Through its 11 H, La shares faces with 4 La and 6 Eu, edges with 2 Eu, and corners with 2 La and 1 Eu. Through its 11 H, Eu shares faces with 6 La and 4 Eu, edges with 2 La, and corners with 1 La and 2 Eu.", "The formation energy is relative to double hcp La, distorted bcc Eu (antiferromagnetic in r²SCAN) and H₂ molecules.", "It has no gap, as the valence and conduction bands overlap, by at least 0.41 eV. r²SCAN puts europium's filled 4f states too high, which often closes a gap, and then makes its magnetic order unreliable. In that functional the crystal's electrons nearly fill whole bands, so the real one may well be a semiconductor."]}, "run_times": {"relaxation_and_ground_state": ["r²SCAN single point, 4 runs (14 atoms, spin-polarised): from 15 s (75 k-points) to 21 s (200 k-points, light settings) on 4 vCPUs (Intel Xeon), summing to 75 s.", "r²SCAN single point, 10 runs (spin-polarised): from 7 s (28 atoms, 100 k-points, light settings) to 69 s (56 atoms, 150 k-points) on 16 vCPUs (AMD EPYC), summing to 3.5 min.", "r²SCAN relaxation (14 atoms, 245 k-points, spin-polarised, 5 steps): 10 s on 16 vCPUs (AMD EPYC).", "r²SCAN single point with band energies (14 atoms, 600 k-points, bands at 114 k-points, spin-polarised): 25 s on 16 vCPUs (AMD EPYC).", "Together these used 70 vCPU-minutes."]}}